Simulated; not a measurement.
{"material": "Si₀.₂₁₈₇₅Ge₀.₆₈₇₅Sn₀.₀₉₃₇₅/Ge on Ge(001)", "family": "junctions of silicon, germanium and tin", "design": {"substrate": "Ge", "face": "001", "first": "Si0.21875Ge0.6875Sn0.09375", "second": "Ge"}, "junction": "Si₀.₂₁₈₇₅Ge₀.₆₈₇₅Sn₀.₀₉₃₇₅/Ge on Ge(001)", "substrate": "Ge", "face": "001", "method": "VASP. Each layer is strained to the substrate's lattice and relaxed in r²SCAN+rVV10. Its band edges are HSE06's, plus the shift that spin–orbit coupling gives the valence edge in r²SCAN. A superlattice of the two, relaxed in r²SCAN, lines them up. An alloy's conduction edge is the centre of its lowest unfolded valley. Its valence edge comes from the centre of its cell's three top levels, split again by the standard three-band formula, with its parents' calculated splitting under this strain and the cell's own strength of spin–orbit coupling.", "check_against_measurements": {"summary": "Against 19 measured junctions on (001), the barrier for holes missed by 0.10 eV on average, which passed narrowly. Most were measured by only one laboratory each, 17 have pure silicon as one side, and only three differ in tin, by up to 10%. The four barriers for electrons all join silicon to alloys with at most 35% germanium, so those in germanium-rich or tin alloys are unchecked, as are junctions of germanium with its tin alloys, the (110) face and the gaps.", "properties": {"barrier for holes": {"bar": "met", "least_change_taken_as_resolved": "0.2 eV"}, "barrier for electrons": {"bar": "missed, with only four measured junctions against the six needed, though those were 0.05 eV off on average", "least_change_taken_as_resolved": "0.2 eV"}}}, "limits": "The atoms are at rest and the interfaces abrupt. Each layer is taken as coherent and uniform, whether or not it could be grown so. This method's gaps are mostly too small, by up to about 0.3 eV in cubic III–V compounds, 0.5 in cubic II–VI ones and 0.9 in ZnO, so it can close a narrow gap that is really open. Against the centre of the top levels in cells of 256 atoms, in r²SCAN without spin–orbit coupling, an alloy's valence edge was mostly within 0.04 eV, but up to 0.12 too low in alloys of very unlike anions, whose highest, partly localised level lay up to 0.18 above it. The small cell also mixes the valleys, so the conduction edge can lie 0.3 eV above the cell's lowest level, and is then uncertain by about 0.1.", "definition": "A barrier is the step in energy that a carrier meets in passing from the first layer into the second, as the mean of the superlattice's two interfaces. For electrons it is the second layer's conduction edge less the first's, and for holes the first layer's valence edge less the second's.", "barriers_eV": {"HSE06": {"electrons": -0.043, "holes": -0.0}, "HSE06 with spin–orbit coupling": {"electrons": -0.043, "holes": 0.005}}, "alignment_as_calculated": "of type II, with electrons in the second layer and holes in the first, whose edges lie 0.71 eV apart, though its smaller barrier is near enough to zero for the method's error to change the type", "first_layer": {"material": "Si0.21875Ge0.6875Sn0.09375", "cell": "one special quasirandom structure of 32 atoms", "unstrained_a_by_Vegards_law_A": 5.685, "mean_strain_in_plane_percent": -0.62, "strain_along_growth_axis_percent": 0.4, "mean_tensile_stress_in_plane_GPa": -0.8, "mean_bond_lengths_A": {"Ge–Ge": 2.449, "Ge–Sn": 2.569, "Si–Ge": 2.413, "Si–Si": 2.388, "Si–Sn": 2.535, "Sn–Sn": 2.695}, "band_gap_eV": {"HSE06": 0.855, "HSE06 with spin–orbit coupling": 0.753}, "HSE06_valleys_above_conduction_edge_eV": {"L": [0.0, 0.01, 0.03, 0.01], "Δ": [0.01, 0.01, 0.05], "X": [0.1, 0.1, 0.13], "Γ": [0.37]}, "splitting_of_top_two_valence_bands_from_its_parents_under_this_strain_eV": 0.055, "small_cells_own_highest_level_above_the_valence_edge_eV": 0.037, "structure_before_relaxing": {"cell_A": [[7.99, 0.0, 0.0], [0.0, 7.99, 0.0], [0.0, 0.0, 11.436]], "symbols": ["Ge", "Ge", "Si", "Sn", "Ge", "Si", "Ge", "Si", "Ge", "Ge", "Ge", "Ge", "Sn", "Ge", "Si", "Si", "Ge", "Ge", "Ge", "Ge", "Si", "Sn", "Ge", "Si", "Ge", "Ge", "Ge", "Ge", "Ge", "Ge", "Ge", "Ge"], "positions_A": [[0.0, 0.0, 0.715], [1.998, 0.0, 2.144], [1.998, 1.998, 3.574], [0.0, 1.998, 5.003], [0.0, 0.0, 6.433], [1.998, 0.0, 7.862], [1.998, 1.998, 9.292], [0.0, 1.998, 10.721], [0.0, 3.995, 0.715], [1.998, 3.995, 2.144], [1.998, 5.993, 3.574], [0.0, 5.993, 5.003], [0.0, 3.995, 6.433], [1.998, 3.995, 7.862], [1.998, 5.993, 9.292], [0.0, 5.993, 10.721], [3.995, 0.0, 0.715], [5.993, 0.0, 2.144], [5.993, 1.998, 3.574], [3.995, 1.998, 5.003], [3.995, 0.0, 6.433], [5.993, 0.0, 7.862], [5.993, 1.998, 9.292], [3.995, 1.998, 10.721], [3.995, 3.995, 0.715], [5.993, 3.995, 2.144], [5.993, 5.993, 3.574], [3.995, 5.993, 5.003], [3.995, 3.995, 6.433], [5.993, 3.995, 7.862], [5.993, 5.993, 9.292], [3.995, 5.993, 10.721]]}, "structure_after_relaxing": {"cell_A": [[7.99, 0.0, 0.0], [0.0, 7.99, 0.0], [0.0, 0.0, 11.415]], "symbols": ["Ge", "Ge", "Si", "Sn", "Ge", "Si", "Ge", "Si", "Ge", "Ge", "Ge", "Ge", "Sn", "Ge", "Si", "Si", "Ge", "Ge", "Ge", "Ge", "Si", "Sn", "Ge", "Si", "Ge", "Ge", "Ge", "Ge", "Ge", "Ge", "Ge", "Ge"], "positions_A": [[0.012, 0.002, 0.669], [2.03, 0.019, 2.097], [2.099, 1.998, 3.444], [0.038, 1.925, 4.881], [0.136, -0.086, 6.446], [2.042, -0.042, 7.88], [2.018, 1.949, 9.317], [0.02, 2.005, 10.716], [0.034, 3.995, 0.685], [2.02, 3.981, 2.123], [2.02, 5.997, 3.515], [0.02, 6.057, 4.902], [-0.004, 4.069, 6.514], [2.088, 4.027, 7.993], [2.01, 6.032, 9.31], [0.051, 5.987, 10.701], [3.989, 0.013, 0.666], [5.965, -0.011, 2.07], [5.879, 1.979, 3.475], [3.934, 1.983, 4.981], [3.873, 0.001, 6.377], [5.964, -0.007, 7.849], [5.978, 2.054, 9.417], [3.98, 1.993, 10.738], [3.97, 3.986, 0.678], [5.976, 4.012, 2.096], [5.969, 6.02, 3.545], [3.97, 6.01, 5.005], [3.975, 3.997, 6.447], [5.885, 3.999, 7.975], [5.993, 5.934, 9.414], [3.948, 6.001, 10.72]]}}, "second_layer": {"material": "Ge", "cell": "four atoms", "unstrained_a_by_Vegards_law_A": 5.65, "mean_strain_in_plane_percent": 0.0, "strain_along_growth_axis_percent": 0.0, "mean_tensile_stress_in_plane_GPa": -0.0, "mean_bond_lengths_A": {"Ge–Ge": 2.447}, "band_gap_eV": {"HSE06": 0.812, "HSE06 with spin–orbit coupling": 0.716}, "HSE06_valleys_above_conduction_edge_eV": {"L": [-0.0, -0.0, 0.0, 0.0], "Γ": [0.09], "Δ": [0.24, 0.24, 0.24], "X": [0.44, 0.44, 0.44]}, "r2SCAN_splitting_of_top_two_valence_bands_eV": 0.0, "structure_before_relaxing": {"cell_A": [[3.995, 0.0, 0.0], [0.0, 3.995, 0.0], [0.0, 0.0, 5.65]], "symbols": ["Ge", "Ge", "Ge", "Ge"], "positions_A": [[0.0, 0.0, 0.706], [1.998, 0.0, 2.119], [1.998, 1.998, 3.531], [0.0, 1.998, 4.944]]}, "structure_after_relaxing": {"cell_A": [[3.995, 0.0, 0.0], [0.0, 3.995, 0.0], [0.0, 0.0, 5.65]], "symbols": ["Ge", "Ge", "Ge", "Ge"], "positions_A": [[0.0, 0.0, 0.706], [1.998, 0.0, 2.119], [1.998, 1.998, 3.531], [0.0, 1.998, 4.944]]}}, "superlattice_before_relaxing": {"cell_A": [[7.99, 0.0, 0.0], [0.0, 7.99, 0.0], [0.0, 0.0, 34.073]], "symbols": ["Ge", "Ge", "Si", "Sn", "Ge", "Si", "Ge", "Si", "Ge", "Ge", "Ge", "Ge", "Sn", "Ge", "Si", "Si", "Ge", "Ge", "Ge", "Ge", "Si", "Sn", "Ge", "Si", "Ge", "Ge", "Ge", "Ge", "Ge", "Ge", "Ge", "Ge", "Ge", "Ge", "Si", "Sn", "Ge", "Ge", "Ge", "Ge", "Ge", "Ge", "Ge", "Ge", "Ge", "Ge", "Ge", "Ge", "Ge", "Ge", "Ge", "Ge", "Ge", "Ge", "Ge", "Ge", "Ge", "Ge", "Ge", "Ge", "Ge", "Ge", "Ge", "Ge", "Ge", "Ge", "Ge", "Ge", "Ge", "Ge", "Ge", "Ge", "Ge", "Ge", "Ge", "Ge", "Ge", "Ge", "Ge", "Ge", "Ge", "Ge", "Ge", "Ge", "Ge", "Ge", "Ge", "Ge", "Ge", "Ge", "Ge", "Ge", "Ge", "Ge", "Ge", "Ge"], "positions_A": [[0.012, 0.002, 0.669], [2.03, 0.019, 2.097], [2.099, 1.998, 3.444], [0.038, 1.925, 4.881], [0.136, 7.904, 6.446], [2.042, 7.949, 7.88], [2.018, 1.949, 9.317], [0.02, 2.005, 10.716], [0.034, 3.995, 0.685], [2.02, 3.981, 2.123], [2.02, 5.997, 3.515], [0.02, 6.057, 4.902], [7.987, 4.069, 6.514], [2.088, 4.027, 7.993], [2.01, 6.032, 9.31], [0.051, 5.987, 10.701], [3.989, 0.013, 0.666], [5.965, 7.979, 2.07], [5.879, 1.979, 3.475], [3.934, 1.983, 4.981], [3.873, 0.001, 6.377], [5.964, 7.984, 7.849], [5.978, 2.054, 9.417], [3.98, 1.993, 10.738], [3.97, 3.986, 0.678], [5.976, 4.012, 2.096], [5.969, 6.02, 3.545], [3.97, 6.01, 5.005], [3.975, 3.997, 6.447], [5.885, 3.999, 7.975], [5.993, 5.934, 9.414], [3.948, 6.001, 10.72], [0.012, 0.002, 12.085], [2.03, 0.019, 13.513], [2.099, 1.998, 14.86], [0.038, 1.925, 16.297], [0.034, 3.995, 12.1], [2.02, 3.981, 13.538], [2.02, 5.997, 14.93], [0.02, 6.057, 16.317], [3.989, 0.013, 12.081], [5.965, 7.979, 13.486], [5.879, 1.979, 14.891], [3.934, 1.983, 16.397], [3.97, 3.986, 12.094], [5.976, 4.012, 13.511], [5.969, 6.02, 14.96], [3.97, 6.01, 16.42], [7.99, 7.99, 17.829], [1.998, 7.99, 19.242], [1.998, 1.998, 20.654], [7.99, 1.998, 22.067], [7.99, 7.99, 23.479], [1.998, 7.99, 24.892], [1.998, 1.998, 26.304], [7.99, 1.998, 27.717], [7.99, 7.99, 29.129], [1.998, 7.99, 30.542], [1.998, 1.998, 31.954], [7.99, 1.998, 33.367], [7.99, 3.995, 17.829], [1.998, 3.995, 19.242], [1.998, 5.993, 20.654], [7.99, 5.993, 22.067], [7.99, 3.995, 23.479], [1.998, 3.995, 24.892], [1.998, 5.993, 26.304], [7.99, 5.993, 27.717], [7.99, 3.995, 29.129], [1.998, 3.995, 30.542], [1.998, 5.993, 31.954], [7.99, 5.993, 33.367], [3.995, 7.99, 17.829], [5.993, 7.99, 19.242], [5.993, 1.998, 20.654], [3.995, 1.998, 22.067], [3.995, 7.99, 23.479], [5.993, 7.99, 24.892], [5.993, 1.998, 26.304], [3.995, 1.998, 27.717], [3.995, 7.99, 29.129], [5.993, 7.99, 30.542], [5.993, 1.998, 31.954], [3.995, 1.998, 33.367], [3.995, 3.995, 17.829], [5.993, 3.995, 19.242], [5.993, 5.993, 20.654], [3.995, 5.993, 22.067], [3.995, 3.995, 23.479], [5.993, 3.995, 24.892], [5.993, 5.993, 26.304], [3.995, 5.993, 27.717], [3.995, 3.995, 29.129], [5.993, 3.995, 30.542], [5.993, 5.993, 31.954], [3.995, 5.993, 33.367]]}, "superlattice_after_relaxing": {"cell_A": [[7.99, 0.0, 0.0], [0.0, 7.99, 0.0], [0.0, 0.0, 34.073]], "symbols": ["Ge", "Ge", "Si", "Sn", "Ge", "Si", "Ge", "Si", "Ge", "Ge", "Ge", "Ge", "Sn", "Ge", "Si", "Si", "Ge", "Ge", "Ge", "Ge", "Si", "Sn", "Ge", "Si", "Ge", "Ge", "Ge", "Ge", "Ge", "Ge", "Ge", "Ge", "Ge", "Ge", "Si", "Sn", "Ge", "Ge", "Ge", "Ge", "Ge", "Ge", "Ge", "Ge", "Ge", "Ge", "Ge", "Ge", "Ge", "Ge", "Ge", "Ge", "Ge", "Ge", "Ge", "Ge", "Ge", "Ge", "Ge", "Ge", "Ge", "Ge", "Ge", "Ge", "Ge", "Ge", "Ge", "Ge", "Ge", "Ge", "Ge", "Ge", "Ge", "Ge", "Ge", "Ge", "Ge", "Ge", "Ge", "Ge", "Ge", "Ge", "Ge", "Ge", "Ge", "Ge", "Ge", "Ge", "Ge", "Ge", "Ge", "Ge", "Ge", "Ge", "Ge", "Ge"], "positions_A": [[0.003, 0.008, 0.739], [2.05, 0.009, 2.104], [2.118, 2.004, 3.433], [0.048, 1.926, 4.868], [0.141, 7.912, 6.449], [2.041, 7.951, 7.888], [2.022, 1.944, 9.324], [0.025, 2.003, 10.711], [-0.01, 3.99, 0.745], [2.034, 3.99, 2.103], [2.025, 5.99, 3.526], [0.024, 6.056, 4.918], [7.985, 4.059, 6.523], [2.087, 4.026, 8.007], [2.011, 6.038, 9.312], [0.057, 5.989, 10.69], [3.993, -0.024, 0.637], [5.941, 7.975, 2.091], [5.858, 1.97, 3.504], [3.922, 1.984, 5.005], [3.866, 0.001, 6.391], [5.964, 7.989, 7.851], [5.972, 2.05, 9.433], [3.973, 1.984, 10.759], [4.011, 4.021, 0.675], [5.961, 4.015, 2.156], [5.962, 6.028, 3.581], [3.964, 6.009, 5.029], [3.972, 3.997, 6.466], [5.882, 3.996, 7.989], [5.989, 5.94, 9.42], [3.942, 6.012, 10.735], [0.016, 0.0, 12.07], [1.999, 0.018, 13.537], [2.07, 1.994, 14.888], [0.016, 2.0, 16.369], [0.049, 3.997, 12.077], [2.007, 3.98, 13.555], [1.992, 5.998, 14.959], [-0.005, 5.991, 16.382], [3.986, 0.013, 12.126], [6.0, 7.974, 13.495], [5.925, 2.008, 14.851], [3.978, 1.998, 16.319], [3.956, 3.988, 12.097], [5.991, 4.013, 13.458], [6.001, 5.985, 14.931], [4.002, 5.993, 16.355], [7.985, 7.905, 17.872], [2.021, 7.971, 19.228], [2.0, 1.997, 20.626], [7.99, 1.998, 22.044], [7.989, 7.99, 23.462], [1.994, 7.994, 24.883], [1.996, 1.996, 26.299], [7.991, 1.995, 27.706], [7.993, 7.992, 29.116], [1.989, 7.994, 30.542], [1.991, 2.005, 31.958], [7.984, 2.001, 33.382], [7.99, 4.082, 17.876], [2.022, 4.016, 19.234], [2.028, 5.994, 20.666], [7.988, 5.993, 22.043], [7.99, 3.995, 23.463], [1.994, 3.991, 24.885], [1.998, 5.993, 26.292], [7.992, 5.994, 27.703], [7.991, 3.993, 29.108], [1.986, 3.993, 30.53], [1.977, 5.987, 31.942], [7.99, 5.992, 33.396], [3.997, 7.995, 17.767], [5.967, 7.976, 19.233], [5.989, 1.999, 20.631], [3.993, 1.998, 22.049], [3.995, 8.001, 23.48], [5.995, 7.995, 24.884], [5.994, 1.996, 26.301], [3.994, 1.997, 27.715], [3.994, 7.989, 29.131], [6.002, 7.991, 30.533], [6.001, 2.0, 31.945], [4.003, 2.007, 33.351], [3.992, 3.991, 17.766], [5.966, 4.01, 19.23], [5.96, 5.992, 20.66], [3.996, 5.992, 22.099], [3.995, 3.983, 23.482], [5.996, 3.99, 24.886], [5.992, 5.994, 26.294], [3.994, 5.994, 27.711], [3.995, 3.997, 29.127], [6.005, 3.995, 30.529], [6.014, 5.992, 31.941], [3.996, 5.984, 33.307]]}, "run_times": ["r²SCAN+rVV10 relaxation of a strained layer in VASP, 2 runs (4 to 32 atoms): 76 to 1,863 s each on 16 vCPUs (Intel Xeon).", "r²SCAN and HSE06 levels of a strained layer in VASP, 2 runs (4 to 32 atoms): 237 to 2,281 s each on 16 vCPUs (Intel Xeon).", "r²SCAN levels of a strained layer, without and with spin–orbit coupling, in VASP, 2 runs (4 to 32 atoms): 44 to 674 s each on 16 vCPUs (AMD EPYC, Intel Xeon).", "r²SCAN relaxation of the superlattice in VASP (96 atoms): 2,319 s on 60 vCPUs (Intel Xeon)."]}